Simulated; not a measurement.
{"formula": "Ti", "space_group": "P6/mmm", "property": "optical response and colour of a metal", "method": {"name": "r²SCAN", "program": "dft", "known_error": "In our tests on 21 metals, its reflectance near 633 nm missed the measured one by 4 percentage points in the median, but by 19 to 28 in copper, TiN and AuAl₂, and in an earlier test by 38 in VN."}, "notes": ["The spectrum is that of independent particles, without local fields or spin–orbit coupling. The free electrons' damping isn't calculated, but taken as 0.1 eV. The transitions between bands are smeared by 0.1 eV, and their lifetimes, which would smooth peaks and dips, are left out.", "A reflectance is a flat surface's at normal incidence, and the colour is that of its mirror reflection in daylight. They and ε are means over polarisations. The film is free-standing and has that mean ε, and the sunlight is AM1.5G. The sphere is far smaller than the wavelength, and a value for a range is a mean over photon energy. The dip is the lowest clear local minimum from 390 to 750 nm, and its place is only rough.", "The lowest plasmon is taken as the first energy at which ε₁ rises through zero with an ε₂ under 2, or under 5 if that zero is sharp. The strongest peak of energy loss can lie far higher. Over 8 eV ε₁ often grazes zero, so the plasmon can be many eV wide, and another zero could have counted. Its energy hasn't been tested against measurement."], "values": {"unscreened_plasma_energy_of_free_electrons_eV": 2.85, "polarisation_of_plasmon_and_onset": "none, as they are those of the mean ε", "lowest_plasmon_eV": 8.99, "interband_onset_eV": null, "reflectance_percent": {"450 nm": 55, "550 nm": 58, "633 nm": 60, "650 nm": 60}, "permittivity_at_633_nm": {"ε1": 1.3, "ε2": 30}, "dip_in_reflectance": {"wavelength_nm": 460, "reflectance_percent": 54}, "interband_ε2": {"0.5 eV": 85, "0.75 eV": 47, "1 eV": 35, "1.25 eV": 31, "1.5 eV": 26, "2 eV": 28, "3 eV": 20, "5 eV": 7.1}, "colour_CIELAB": {"L*": 81, "a*": -1, "b*": 3, "C*": 3}, "sunlight_absorbed_by_an_opaque_piece_percent": 41, "daylight_through_a_10_nm_film_percent": 17, "width_of_hyperbolic_range_eV": 0.0, "absorption_of_a_small_sphere_in_water_um2_per_um3": {"400 to 700 nm": 11, "700 to 1350 nm": 4.0}, "mean_interband_ε2_from_800_to_2500_nm": 41}, "measured": ["Measured on Ti (P63/mmc): plasma energy 2.52 eV (Drude fit by eye to infrared optical constants)."], "structure": {"cell": {"a": 4.568, "c": 2.825}, "sites": [["Ti", "1a", 0, 0, 0], ["Ti", "2d", "1/3", "2/3", 0.5]], "relaxed_in": "r²SCAN", "starting_structure": "a calculated one from the Materials Project"}, "ground_state": {"method": "r²SCAN", "program": "dft", "energy_above_hull_meV_per_atom": 6, "magnetic_order": "none"}, "notes_on_the_results": {"notes": ["The free electrons' plasma energy is 2.85 eV (2.8 across c and 2.9 along c). The mean ε₁ first rises through zero at 0.96 eV, but with an ε₂ of 36 that is too damped to count as a plasmon. The lowest zero that is sharp, or has little loss, is the plasmon at 8.99 eV.", "Up to 8 eV, the mean ε₂ of the transitions between bands has a local peak of 6.2 at 7.0 eV. It is already over 1 at 0.3 eV, the lowest energy that is looked at, so no onset is given. A clear window, in which it stays under 1 just above the plasmon, is looked for only where the plasmon lies under 5 eV.", "At 633 nm, by axis, ε is −2.2 + 28i across c and 8.3 + 33i along c.", "The absorption of a small sphere of it in water has no strong, clear peak between 0.5 and 5 eV, but rises to 56 μm² per μm³ by 5 eV. The sphere's plasmon needs ε₁ near −3.5 and a small ε₂.", "From 0.74 eV to 1.58 eV, ε₁ is negative for one polarisation and positive for another, and that is the widest of several such stretches. But to count as hyperbolic it has to be larger in size than ε₂ in both, and no such range is 0.05 eV wide. Within that stretch it comes nearest at 0.84 eV, where ε is −10 + 51i across c and 4.2 + 22i along c.", "The remaining notes are on the crystal's structure and ground state.", "The crystal lies 6 meV per atom above another structure of this formula, one from the Materials Project in space group P6/mmm, which starts out like this one and relaxes to a lower minimum."]}, "run_times": {"this_property": ["r²SCAN single point with independent-particle optics (3 atoms, 1,500 k-points, 31 empty bands): 5.7 min on 4 vCPUs (Intel Xeon)."]}}